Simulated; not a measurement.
{"formula": "GeOSe", "space_group": "I2_12_12_1", "property": "orbital make-up of the electronic states", "method": {"name": "r²SCAN, with Löwdin's projections of the states", "program": "our DFT code", "known_error": "In our tests on 61 crystals, our DFT code and VASP agreed within 0.05 eV on a centre and 1 point on a share nine times in ten, but another choice of orbitals often changes a share by 10 to 60% of itself, and typically moves a centre by 0.1 eV, or by 0.3 for an early metal's d and 0.7 for a metal's p."}, "notes": ["Our DFT code projects the states on free atoms' orbitals, made orthogonal by Löwdin's method, and our own script averages over energy, so counts and shares are approximate.", "A shell's centre is the mean energy of the middle 80% of its filled states, over all its element's atoms, and its marks are the means around their 10% and 90% points. Its count includes its share of the bonds, so a formally empty shell has one too.", "What a shell has below the lowest energy that is counted, as in the 2s bands of N, O and F, is left out, so its count can be short.", "Energies are from the valence-band top, and states are counted down to −12 eV, or −17 for Ge 4s. A shell may have gaps between its marks, so its centre is a mean and needn't be a level. Weight in a distant band can pull a mark far out, and the centre too.", "The shares of the highest filled and the lowest empty state are means over any states that are degenerate with them. Those within 0.3 eV can differ, since a flatter band nearby can outweigh that state.", "The rest of the states lies in shells that aren't named, such as most elements' outer s, or in no orbital, as between the atoms.", "These states are calculated without spin–orbit coupling, which would split Se 4p.", "The remaining notes are on the crystal's structure and ground state.", "The gap in r²SCAN is typically 20 to 30% too narrow, by our tests."], "values": {"filled_shells": {"Ge 4s": {"electrons_per_atom": 0.9, "centre_eV": -8.92, "lower_mark_eV": -13.4, "upper_mark_eV": -4.3}, "Ge 4p": {"electrons_per_atom": 1.3, "centre_eV": -4.51, "lower_mark_eV": -7.1, "upper_mark_eV": -2.0}, "O 2p": {"electrons_per_atom": 5.0, "centre_eV": -3.95, "lower_mark_eV": -7.9, "upper_mark_eV": -1.9}, "Se 4p": {"electrons_per_atom": 4.3, "centre_eV": -2.19, "lower_mark_eV": -5.6, "upper_mark_eV": -0.6}}, "shares_within_0.3_eV_of_the_valence_band_top_percent": {"Se 4p": 95, "O 2p": 2, "Ge 4p": 1, "the rest": 1}, "shares_within_0.3_eV_of_the_conduction_band_bottom_percent": {"Ge 4s": 39, "Se 4p": 38, "O 2p": 9, "Ge 4p": 2, "the rest": 12}, "shares_of_the_highest_filled_state_percent": {"Se 4p": 96, "O 2p": 2, "Ge 4p": 1, "the rest": 1}, "shares_of_the_lowest_empty_state_percent": {"Ge 4s": 41, "Se 4p": 38, "O 2p": 8, "the rest": 13}}, "structure": {"cell": {"a": 4.954, "b": 6.186, "c": 8.717}, "sites": [["Ge", "4c", 0, 0.25, 0.1164], ["O", "4b", 0.25, 0.3751, 0], ["Se", "4a", 0.2657, 0, 0.25]], "relaxed_in": "r²SCAN", "starting_structure": "a calculated one from the Alexandria database"}, "ground_state": {"method": "r²SCAN", "program": "our DFT code", "energy_above_hull_meV_per_atom": 123, "magnetic_order": "none"}, "notes_on_the_results": {"notes": ["The remaining notes are on the crystal's structure and ground state.", "Another structure of this formula, one from Alexandria in space group P2_1/c, whose strongest bonds, judged by their lengths, form layers, lies 50 meV per atom below the crystal."]}, "run_times": {"this_property": ["Our DFT code, r²SCAN single point with density of states (6 atoms, 7×7×7 k-mesh, 14×14×14 k-mesh for the density of states): 33 s on 16 vCPUs (Intel Xeon)."]}}